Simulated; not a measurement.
{"formula": "Sr2TaPt7P3", "space_group": "I-4m2", "property": "electric field gradients and quadrupole couplings", "method": {"name": "r²SCAN", "program": "dft", "known_error": "In our tests on 74 crystals, 83 quadrupole couplings of various elements lay typically 10% from the measured ones, and within 25% four times in five, though small ones can be far off."}, "notes": ["The gradients are for atoms at rest. Vzz is the tensor's principal value of largest size. A coupling is the size of eQVzz/h, for the isotope's tabulated quadrupole moment Q (Stone, IAEA, INDC(NDS)-0833, 2021). A site's number counts its element's sites in the structure's order.", "Spin–orbit coupling is left out, which can move the gradients at and beside Ta and Pt. In our tests it moved some heavy elements' by next to nothing, and Bi's in Bi₂Se₃ by over half."], "caution": "Some of these results are doubtful; see the notes after them.", "values": {"sites": {"Sr": {"Vzz_1e21_V_per_m2": -2.07, "asymmetry": 0.5, "Vzz_axis": "at right angles to c", "isotope": "87Sr", "quadrupole_coupling_size_MHz": 15.2, "highest_NQR_line_MHz": 2.49}, "Ta": {"Vzz_1e21_V_per_m2": 0.83, "asymmetry": 0.0, "isotope": "181Ta", "quadrupole_coupling_size_MHz": 63.7, "highest_NQR_line_MHz": 13.7}, "Pt1": {"Vzz_1e21_V_per_m2": null}, "Pt2": {"Vzz_1e21_V_per_m2": null}, "Pt3": {"Vzz_1e21_V_per_m2": null}, "Pt4": {"Vzz_1e21_V_per_m2": null}, "P1": {"Vzz_1e21_V_per_m2": 0.84, "asymmetry": 0.0}, "P2": {"Vzz_1e21_V_per_m2": 1.8, "asymmetry": 0.05}}}, "structure": {"cell": {"a": 4.119, "c": 27.203}, "sites": [["Sr", "4e", 0, 0, 0.1662], ["Ta", "2a", 0, 0, 0], ["Pt", "2b", 0, 0, 0.5], ["Pt", "4e", 0, 0, 0.2923], ["Pt", "4f", 0, 0.5, 0.0686], ["Pt", "4f", 0, 0.5, 0.5691], ["P", "2c", 0, 0.5, 0.25], ["P", "4e", 0, 0, 0.3796]], "relaxed_in": "r²SCAN", "starting_structure": "a calculated one, made by putting other elements into a structure from the Materials Project or the Crystallography Open Database and relaxing it with the learned potential PET-OMat"}, "ground_state": {"method": "r²SCAN", "program": "dft", "energy_above_hull_meV_per_atom": 31, "magnetic_order": "none"}, "notes_on_the_results": {"notes": ["In 10²¹ V/m², Vzz comes out as +1.21 (asymmetry 0.00) at Pt1, +44.1 (asymmetry 0.60) at Pt2, −6.67 (asymmetry 0.80) at Pt3 and −7.23 (asymmetry 0.78) at Pt4. That isn't given as a value, since it's what is left of large parts that cancel, on which our codes have disagreed.", "At Ta, P1 and P2, a coarser mesh of k-points may change the gradient by up to a quarter, or by 0.04 × 10²¹ V/m² where it is small."]}, "run_times": {"this_property": ["r²SCAN single point with electric field gradients (13 atoms, 1,024 k-points): 27 s on 16 vCPUs (AMD EPYC).", "r²SCAN single point with electric field gradients (13 atoms, 400 k-points): 40 s on 4 vCPUs (AMD EPYC).", "Together these used 9.9 vCPU-minutes."]}}